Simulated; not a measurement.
{"formula": "CoSCl", "space_group": "C2/m", "property": "Bader charges", "method": {"name": "r²SCAN+rVV10, with Bader's analysis of the density", "program": "our DFT code", "known_error": "In our tests on over 100 crystals, our DFT code's and VASP's mean charges of an element differed by 0.01 e in the median, and by about 0.3 e at most, in perchlorates, where our DFT code's match a calculation with all the electrons."}, "notes": ["A Bader charge is not an oxidation state: in a salt it's usually smaller, and in an alloy it also counts how the atoms share the space.", "Our own script averages the atoms' charges, and gives any maximum of the density on a bond between two like atoms of a non-metal or metalloid to those atoms."], "caution": "The crystal's structure or ground state is in some doubt; see the notes after the results.", "values": {"mean_charges_e": {"Co": 0.88, "S": -0.37, "Cl": -0.5}, "mean_basin_volumes_Å3": {"Co": 9.1, "S": 21.4, "Cl": 22.0}}, "structure": {"cell": {"a": 12.412, "b": 3.235, "c": 5.839, "beta": 116.35}, "sites": [["Co", "4i", 0.2484, 0, 0.2387], ["S", "4i", 0.3525, 0, 0.0199], ["Cl", "4i", 0.1323, 0, 0.4652]], "relaxed_in": "r²SCAN+rVV10", "starting_structure": "a calculated one from the Open Quantum Materials Database"}, "ground_state": {"method": "r²SCAN+rVV10", "program": "our DFT code", "energy_above_hull_meV_per_atom": 71, "magnetic_order": "none"}, "notes_on_the_results": {"notes": ["The remaining notes are on the crystal's structure and ground state.", "At its size, the gap in r²SCAN+rVV10 is typically 20 to 40% too narrow, by our tests, and can be under half the real one."]}, "run_times": {"this_property": ["Our DFT code, r²SCAN+rVV10 single point with Bader charges (6 atoms, 384 k-points): 31 s on 4 vCPUs (Intel Xeon)."]}}